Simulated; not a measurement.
{"material": "amorphous SiO₂/largely crystalline HfO₂ with an oxide layer of 75% Nb and 25% Te", "family": "dipole layers between amorphous silica and largely crystalline hafnia", "design": {"dopant": "Te", "codopant": "Nb", "share": 75}, "added_cations_1e14_per_cm2": {"Nb": 5.44, "Te": 1.81}, "method": "Learned potentials made this structure. NEP89 quenched the two films, and PET-MAD relaxed them, and then, with every mass set to 25 u, melted the middle of the stack at 5000 K, held it at 3200 K for 4.5 ps, cooled it to 1400 K in 9 ps and then to 100 K, and relaxed it. r²SCAN at 500 eV (PAW, Γ point, dipole correction) then relaxed it for up to 12 steps, towards 0.12 eV/Å. Atoms tagged 0 stayed where the potentials put them, and those tagged 2 moved as one body. The undoped stacks' and crystalline oxides' values were calculated beforehand in the DFT code, with the same PAW files. A threshold shift is the vacuum step of a blank, which is the same stack with a layer of HfO₂, less this stack's.", "check_against_measurements": "This method missed its check: for six elements, differences between mean shifts were 0.32 V off, where 0.25 was allowed and predicting no change gives 0.44. That supports a large change's direction, and not its size. The other quantities are unchecked. No measured shift was compared for Nb. No measured shift was compared for Te.", "limits": "There is no silicon channel, gate metal or fixed charge, and the layer was put at the interface by hand. The potentials have no explicit long-range electrostatics. PET-MAD's energies favour large dipoles more than r²SCAN's do, so it probably exaggerates differences between layers. The slab's free faces can set its gap. The melt's height is fixed by an assumed volume for each oxide, which the added thickness mostly repeats.", "note": "This is one small glass. Its step scatters from glass to glass by 0.6 to 1.2 V, depending on the layer, so only the mean of many is a prediction. A state's shares are as the DFT code divides it among the atoms, and another division would give other shares.", "zero_of_the_shifts": "The blank only adds HfO₂ to HfO₂, which should shift nothing, yet its vacuum step lies 0.26 ± 0.05 V from that of the stack with no layer, for an unknown cause. So the zero of these shifts is unsure by about that much, and those from the blank were mostly more negative than the measured ones.", "threshold_shift_of_all_cells_V": {"mean": -0.487, "standard_error": 0.064, "cells": 126, "mean_from_the_stack_with_no_layer": -0.21}, "r2SCAN": {"vacuum_step_hafnia_less_silica_eV": -1.82, "slab_gap_eV": 2.156, "highest_filled_state_shares": {"O": 0.95, "Si": 0.05, "Hf": 0.0, "Nb": 0.0, "Te": 0.0}, "lowest_empty_state_shares": {"O": 0.41, "Si": 0.01, "Hf": 0.01, "Nb": 0.1, "Te": 0.48}, "threshold_shift_V": 0.212, "largest_force_left_eV_per_angstrom": 0.095, "dopants": {"Nb": {"effective_coordination_number": 5.01, "oxygen_bond_angstrom": 1.95, "share_of_its_oxygens_on_Si": 0.04, "share_of_its_oxygens_on_Hf": 0.57}, "Te": {"effective_coordination_number": 3.21, "oxygen_bond_angstrom": 1.941, "share_of_its_oxygens_on_Si": 0.2, "share_of_its_oxygens_on_Hf": 0.0}}, "Si_O_Si_bridges": 48, "oxygens_on_one_Si": 1, "O_O_bonds": 0}, "structure_from_the_learned_potentials": {"cell_angstrom": [10.5, 10.5, 30.0], "elements": "O O O Si O Si O Si O O O Si Si O Si O Si O O Si O O O Si Si O O O Si Si O Si O Si O Si O Si O Si O O Si O Si O O O O Si O O O O O O O O O O Si O Si O Si O O O O O Si O Hf Hf O Hf O O O O O O Hf O Hf Hf O Hf O Hf O O O O O Hf Hf Hf O O Hf O Hf O O O O Hf Hf O O O Hf O O O Hf O O Hf O O O Hf O O O O O O Hf O Hf O O O Hf O O Hf O O Hf O O O O Nb O O Te O O O O O Nb O O O O Te O O O O O Nb Nb Nb Nb", "tags": "111010011010001111101001000000111001010101100100101101010011110010001110222112122122121111221112111212121121212122121122212221212111212212121221111111111111111111111111111", "positions_angstrom": [[2.572, 5.806, 10.0], [3.617, 1.773, 11.964], [4.422, 0.317, 9.866], [3.048, 6.274, 8.54], [5.726, 5.416, 9.665], [3.704, 4.766, 6.075], [3.866, 1.414, 7.585], [4.26, 0.318, 11.485], [7.902, 8.7, 16.359], [5.513, 8.206, 5.46], [6.727, 5.604, 12.003], [8.765, 9.824, 6.393], [5.03, 0.634, 8.402], [2.208, 0.648, 5.636], [1.863, 8.904, 11.638], [5.753, 0.013, 12.041], [5.624, 6.917, 9.101], [8.227, 9.222, 12.023], [8.544, 1.676, 9.886], [8.962, 6.721, 6.584], [4.336, 6.685, 11.887], [8.94, 5.704, 7.864], [10.147, 10.12, 5.548], [2.908, 6.081, 11.549], [7.987, 1.631, 8.379], [7.657, 6.452, 5.613], [0.04, 3.918, 9.021], [5.44, 9.821, 7.51], [5.764, 9.775, 5.904], [8.961, 4.293, 8.66], [3.22, 9.706, 12.092], [6.809, 9.512, 12.758], [0.9, 1.312, 9.297], [3.611, 1.467, 5.985], [2.461, 5.691, 5.472], [5.917, 6.977, 11.792], [8.666, 0.412, 7.582], [8.843, 2.314, 11.355], [1.766, 6.825, 7.719], [0.767, 10.195, 9.203], [6.324, 6.992, 7.657], [8.005, 4.473, 9.907], [3.632, 3.268, 11.229], [6.371, 1.542, 8.452], [6.106, 6.777, 6.052], [0.483, 9.494, 12.315], [8.414, 3.063, 7.73], [5.112, 5.533, 5.649], [1.809, 9.269, 10.05], [1.471, 6.856, 6.11], [6.197, 7.788, 10.372], [9.862, 9.859, 10.01], [4.819, 0.511, 5.308], [2.936, 4.508, 12.156], [8.879, 8.308, 6.989], [5.194, 3.486, 10.956], [3.632, 4.993, 7.695], [3.628, 3.132, 5.662], [1.904, 7.302, 11.992], [10.445, 2.889, 11.284], [9.581, 10.011, 11.62], [6.203, 8.034, 12.987], [1.202, 9.896, 6.055], [1.726, 8.403, 5.575], [6.641, 4.4, 10.867], [1.096, 9.805, 7.659], [4.09, 7.516, 8.738], [7.354, 10.024, 5.576], [7.577, 3.169, 11.836], [2.441, 3.124, 10.111], [0.853, 2.823, 9.902], [10.402, 6.494, 5.842], [4.095, 9.405, 24.258], [9.352, 9.4, 24.27], [5.242, 0.652, 24.692], [2.916, 9.499, 20.569], [4.158, 4.063, 20.745], [0.316, 2.4, 22.873], [1.715, 0.716, 21.024], [5.567, 5.904, 22.873], [5.238, 4.155, 24.687], [4.194, 7.809, 20.555], [4.091, 5.902, 24.257], [8.098, 2.401, 22.687], [5.599, 0.64, 19.476], [1.433, 0.652, 23.155], [2.418, 8.075, 15.764], [0.402, 7.606, 19.566], [0.132, 4.023, 13.782], [8.228, 5.995, 20.609], [0.318, 9.402, 22.875], [8.093, 5.904, 22.686], [9.261, 8.755, 18.763], [8.961, 6.092, 15.978], [4.858, 5.801, 19.113], [1.428, 7.651, 23.151], [5.634, 3.937, 19.198], [2.937, 2.371, 20.531], [6.948, 7.59, 21.008], [2.802, 0.657, 24.63], [0.391, 0.648, 18.606], [10.495, 7.647, 24.685], [3.258, 5.915, 20.558], [5.237, 7.653, 24.688], [9.492, 4.142, 20.932], [6.997, 0.586, 21.097], [8.056, 0.653, 24.648], [5.335, 7.78, 18.836], [4.092, 2.402, 24.26], [1.305, 9.402, 19.274], [2.841, 5.899, 22.668], [1.143, 2.603, 15.705], [1.429, 4.15, 23.153], [2.847, 9.413, 22.67], [1.751, 5.908, 19.115], [5.573, 9.405, 22.878], [8.433, 2.364, 20.617], [7.266, 6.791, 18.473], [2.798, 4.154, 24.626], [9.35, 2.398, 24.27], [0.313, 5.899, 22.87], [9.49, 7.686, 21.015], [8.052, 7.653, 24.643], [6.683, 4.153, 23.169], [10.495, 4.149, 24.687], [1.682, 4.122, 20.984], [2.845, 2.4, 22.669], [9.398, 0.92, 17.366], [2.799, 7.654, 24.62], [9.459, 0.64, 20.206], [8.19, 9.326, 20.537], [6.663, 3.767, 17.419], [9.347, 5.898, 24.269], [8.883, 3.254, 15.856], [8.052, 4.152, 24.643], [8.102, 9.41, 22.687], [0.349, 4.254, 19.395], [10.499, 0.65, 24.69], [1.775, 7.623, 21.073], [6.687, 0.654, 23.172], [4.226, 0.653, 20.9], [5.572, 2.403, 22.879], [6.682, 7.654, 23.17], [1.945, 0.134, 17.132], [3.118, 4.698, 16.891], [4.371, 2.318, 18.907], [9.603, 5.963, 19.101], [6.305, 9.904, 15.98], [4.418, 10.411, 15.676], [6.644, 9.412, 19.181], [3.003, 2.91, 16.377], [4.099, 9.781, 18.737], [0.356, 7.405, 17.4], [9.227, 0.985, 12.246], [3.31, 7.546, 17.91], [3.186, 3.248, 14.453], [10.18, 4.725, 15.65], [1.233, 5.855, 15.24], [5.381, 8.459, 16.843], [0.491, 4.635, 17.301], [6.93, 4.297, 20.785], [1.424, 2.692, 13.706], [6.963, 2.167, 19.253], [6.974, 10.159, 14.253], [6.665, 0.896, 17.026], [1.425, 2.42, 18.965], [9.226, 3.062, 18.729], [3.268, 9.362, 16.825], [8.064, 2.426, 17.313], [1.942, 6.481, 16.894], [8.682, 7.437, 17.402]]}, "structure_after_r2SCAN": {"cell_angstrom": [10.5, 10.5, 30.0], "elements": "O O O Si O Si O Si O O O Si Si O Si O Si O O Si O O O Si Si O O O Si Si O Si O Si O Si O Si O Si O O Si O Si O O O O Si O O O O O O O O O O Si O Si O Si O O O O O Si O Hf Hf O Hf O O O O O O Hf O Hf Hf O Hf O Hf O O O O O Hf Hf Hf O O Hf O Hf O O O O Hf Hf O O O Hf O O O Hf O O Hf O O O Hf O O O O O O Hf O Hf O O O Hf O O Hf O O Hf O O O O Nb O O Te O O O O O Nb O O O O Te O O O O O Nb Nb Nb Nb", "tags": "111010011010001111101001000000111001010101100100101101010011110010001110222112122122121111221112111212121121212122121122212221212111212212121221111111111111111111111111111", "positions_angstrom": [[2.623, 5.784, 10.025], [3.669, 1.77, 11.973], [4.465, 0.323, 9.888], [3.048, 6.274, 8.54], [5.754, 5.43, 9.666], [3.704, 4.766, 6.075], [3.866, 1.414, 7.585], [4.3, 0.303, 11.506], [8.48, 9.396, 16.624], [5.513, 8.206, 5.46], [6.753, 5.628, 12.003], [8.765, 9.824, 6.393], [5.03, 0.634, 8.402], [2.208, 0.648, 5.636], [1.862, 8.945, 11.637], [5.773, 0.012, 12.12], [5.628, 6.927, 9.103], [8.239, 9.186, 12.038], [8.54, 1.682, 9.883], [8.962, 6.721, 6.584], [4.351, 6.629, 11.971], [8.94, 5.704, 7.864], [10.147, 10.12, 5.548], [2.912, 6.133, 11.559], [7.987, 1.631, 8.379], [7.657, 6.452, 5.613], [0.04, 3.918, 9.021], [5.44, 9.821, 7.51], [5.764, 9.775, 5.904], [8.961, 4.293, 8.66], [3.243, 9.7, 12.09], [6.852, 9.514, 12.822], [0.879, 1.311, 9.33], [3.611, 1.467, 5.985], [2.461, 5.691, 5.472], [5.925, 6.997, 11.828], [8.666, 0.412, 7.582], [8.819, 2.314, 11.356], [1.766, 6.825, 7.719], [0.756, 10.194, 9.202], [6.324, 6.992, 7.657], [8.02, 4.475, 9.917], [3.638, 3.214, 11.187], [6.371, 1.542, 8.452], [6.106, 6.777, 6.052], [0.484, 9.513, 12.312], [8.414, 3.063, 7.73], [5.112, 5.533, 5.649], [1.816, 9.287, 10.049], [1.471, 6.856, 6.11], [6.147, 7.802, 10.399], [9.855, 9.842, 10.007], [4.819, 0.511, 5.308], [2.891, 4.488, 12.203], [8.879, 8.308, 6.989], [5.165, 3.551, 10.954], [3.632, 4.993, 7.695], [3.628, 3.132, 5.662], [1.908, 7.334, 11.986], [10.394, 2.919, 11.306], [9.572, 10.01, 11.617], [6.208, 8.048, 13.027], [1.202, 9.896, 6.055], [1.726, 8.403, 5.575], [6.655, 4.423, 10.87], [1.096, 9.805, 7.659], [4.09, 7.516, 8.738], [7.354, 10.024, 5.576], [7.538, 3.166, 11.826], [2.404, 3.124, 10.145], [0.804, 2.819, 9.937], [10.402, 6.494, 5.842], [4.659, 10.086, 24.566], [9.916, 10.081, 24.578], [5.806, 1.333, 25.0], [3.472, 10.162, 20.887], [4.742, 4.736, 21.047], [0.879, 3.081, 23.181], [2.254, 1.403, 21.299], [6.131, 6.585, 23.181], [5.802, 4.836, 24.995], [4.757, 8.48, 20.86], [4.655, 6.582, 24.565], [8.662, 3.081, 22.995], [6.126, 1.308, 19.854], [1.997, 1.333, 23.463], [2.964, 8.82, 16.094], [0.964, 8.281, 19.887], [0.719, 4.805, 13.999], [8.794, 6.678, 20.916], [0.882, 10.083, 23.182], [8.657, 6.585, 22.994], [9.818, 9.44, 19.08], [9.563, 6.799, 16.278], [5.447, 6.473, 19.426], [1.992, 8.332, 23.459], [6.209, 4.598, 19.447], [3.498, 3.074, 20.843], [7.502, 8.26, 21.299], [3.366, 1.338, 24.938], [1.004, 1.352, 18.984], [11.059, 8.327, 24.993], [3.834, 6.576, 20.87], [5.801, 8.333, 24.996], [10.066, 4.832, 21.255], [7.548, 1.295, 21.414], [8.62, 1.333, 24.956], [5.914, 8.459, 19.159], [4.656, 3.082, 24.568], [1.871, 10.062, 19.599], [3.404, 6.58, 22.976], [1.766, 3.45, 15.968], [1.993, 4.831, 23.46], [3.41, 10.094, 22.978], [2.335, 6.598, 19.412], [6.137, 10.086, 23.186], [8.963, 3.072, 20.881], [7.839, 7.495, 18.742], [3.362, 4.834, 24.934], [9.914, 3.079, 24.577], [0.877, 6.58, 23.177], [10.045, 8.37, 21.328], [8.616, 8.334, 24.951], [7.247, 4.834, 23.477], [11.058, 4.83, 24.995], [2.257, 4.831, 21.291], [3.409, 3.081, 22.977], [10.028, 1.644, 17.73], [3.362, 8.335, 24.928], [10.004, 1.323, 20.532], [8.764, 10.034, 20.837], [7.267, 4.449, 17.709], [9.911, 6.579, 24.576], [9.53, 3.951, 16.144], [8.616, 4.832, 24.951], [8.666, 10.091, 22.995], [0.898, 4.938, 19.692], [11.063, 1.33, 24.998], [2.339, 8.294, 21.387], [7.251, 1.334, 23.48], [4.762, 1.336, 21.267], [6.136, 3.083, 23.187], [7.246, 8.334, 23.478], [2.531, 0.859, 17.509], [3.738, 5.412, 17.172], [4.938, 2.978, 19.232], [10.166, 6.656, 19.416], [6.845, 10.491, 16.114], [4.971, 11.122, 16.003], [7.206, 10.114, 19.5], [3.61, 3.674, 16.545], [4.658, 10.457, 19.087], [0.929, 8.105, 17.717], [9.169, 0.971, 12.224], [3.892, 8.242, 18.208], [3.752, 4.022, 14.624], [10.792, 5.448, 15.924], [1.844, 6.578, 15.534], [5.956, 9.18, 17.167], [1.07, 5.369, 17.598], [7.515, 4.92, 21.027], [1.989, 3.468, 13.909], [7.536, 2.744, 19.445], [7.137, 10.194, 14.287], [7.444, 1.598, 16.856], [1.998, 3.138, 19.292], [9.77, 3.775, 19.045], [3.836, 10.079, 17.157], [8.654, 3.073, 17.538], [2.518, 7.184, 17.215], [9.257, 8.147, 17.692]]}, "run_times": ["melt and quench of 2 cells with the learned potential PET-MAD, 64 runs (171 atoms): 3,088 to 7,959 s each on 4 vCPUs (AMD EPYC, Intel Xeon).", "r²SCAN relaxation, 128 runs (171 atoms): 127 to 1,144 s each on 16 vCPUs (AMD EPYC, Intel Xeon).", "HSE06 single point, 4 runs (171 atoms): 452 to 833 s each on 16 vCPUs (AMD EPYC, Intel Xeon)."]}